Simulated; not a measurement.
{"film": "Ru", "face": "Ru(10-11)", "precursor": "Ru(tmm)(CO)3", "co_reactants": ["O2"], "abbreviations": {"tmm": "trimethylenemethane, C4H6"}, "about": "A calculated cycle of thermal atomic layer deposition (ALD), in growth on one face of the film itself, so it says nothing of nucleation on another material. Its values are calculated, and use a measurement only where they say so. The precursor and the process may never have been tried, and volatility wasn't calculated. * marks an adsorbed species, (g) a gas and (s) a solid. Formulas show which atoms are joined, and no multiple bonds.", "caveat": "In rev-vdW-DF2's tests of this slab with Cl, CO and an adatom, a finer k-mesh than the energies' moved an energy of adsorption by up to 0.02 eV (1.0%), a wider cell (where the site was the same) by 0.008 eV (0.4%), and more held layers by 0.09 eV (4.8%), where the percentages are of those energies' mean size.", "series": ["Thermal ALD on Ru(10-11) with O2, in which the metal's precursor changes", "Thermal ALD on Ru(10-11) from Ru(tmm)(CO)3, in which the co-reactant changes", "Thermal ALD from Ru(tmm)(CO)3 and O2, in which the film or its face changes"], "conditions": "Ru(tmm)(CO)3 at 10 Pa for 2 s, then O2 at 100 Pa for 10 s, each followed by 5 s in vacuum.", "method": {"slab": "The slab was cut from the crystal at rev-vdW-DF2's lattice (a = 2.711, c = 4.276 Å), and is 6.5 Å thick, with its lowest 50% of atoms held. In rev-vdW-DF2 its surface energy is 10% above that of the lowest face that was tried, (0001).", "dft": "Plane-wave PAW DFT in our DFT code. Each adsorbed fragment and each step was calculated alone on a slab about 11 to 14 Å wide. Learned potentials proposed poses and paths, and rev-vdW-DF2 gave the structures and the adsorbates' harmonic vibrations. r²SCAN+rVV10, optB88-vdW and RPBE are single points on those. optB88-vdW is close kin to rev-vdW-DF2, so their agreement shows little. RPBE has no dispersion, and can leave a molecule unbound on those structures, which acts as a false barrier to its landing, so its kinetics means little for bulky precursors.", "network": "The steps were listed by rule: the loss of each ligand, the scissions of small fragments, chosen transfers of H and of ligands, and the ways to volatile products. A step outside that list may be faster. A metal complex or silane that any of our cycles doses is taken only in the pose in which it lands, even where a step makes it on the face. Some have a form that is lower by 0.2 to about 2 eV, so such a step can be far too slow. A larger ligand breaks down only by the one or two routes that a rough search with the learned potential PET-MAD found easiest, and takes H in one order. That choice matters: for one Ru precursor, adding other cycles' carbon fragments cut the growth 7 to 600 times, and the precursor's own deposition thousands of times.", "rates": "Harmonic transition-state theory, on the adsorbates' own modes less a saddle's lowest, with those under 50 cm⁻¹ raised to that, and ideal gases with their full entropy. There's no tunnelling, and equivalent paths count once. Diffusion and a molecule's landing in its adsorbed state are assumed to have no barrier. An atom joins or leaves a solid, with no barrier, as a bare adatom. On a flat face a lone one usually lies well above the solid, so the last ligand may leave more easily at a real step or island. A metal atom can also do so with one of the face's O, as at a kink, and in a further run with one halogen. Either can give etching, which may or may not be real. Where DFT's layers of a compound film's own elements, or of Al or Zn, gather into islands, atoms also pass straight between those and the solids, which can speed etching as well as growth, though a step's values are a lone adatom's. Other atoms first have to leave theirs.", "simulation": "Our own mean-field rate equations, with 15 sites a nm² and nothing fitted to measurements, ran from the clean face for up to 100 cycles. Residues can go on building up for thousands, so even a growth that isn't marked as still changing may later fall, or stop. By-products never return, one with a metal, Si or B but no C or H leaves no faster than its vapour pressure in that functional allows (where it isn't also a reactant, and the calculated solids and 100 Pa of O2 can make it up; RPBE's is often many powers of ten above the others', and can give false etching), and the face keeps its structure. In a cycle, residues stay on top and block the face, and a solid that their chemical potentials favour is only noted. The precursor was also run by itself, on the steps that all its cycles on this face share, and once more with its metal's carbides, nitrides, oxides and phosphides free to grow and one atomic layer of the film within reach. Any carbon of its own can also become graphite, with no barrier, in a third such run, and in no other. In those three its own O, and its N except on a nitride, are crowded as its other fragments are. No other solid has a surface of its own, so the model can miss the growth of an oxide that ends a real window. The cycles ended sooner only where they repeated exactly, or were very slow to integrate. Any others are marked as still changing if their deposit varied by over 5% plus 0.005 atoms a nm² in the last 30, unless they swing. A swing's mean can depend on the time steps. Bare foreign adatoms that are under 1e-20 a site name no solid, unless the face also holds islands of them, or bare carbon chains.", "crowding": "A fragment's binding weakens as in DFT's layers of it, or of one with the same two or more atoms other than H, and steeply beyond the densest, which a small cell can make too sharp for a large ligand. Any other, and NH3, is raised by the layer's spreading pressure times its van der Waals footprint, and if it's volatile by at most its binding. Any attraction in DFT's layers is left out, unless single atoms gather into islands. A gas with a calculated vapour pressure counts as volatile above 1e-4 Pa, a sharp switch that can itself start or stop the growth. Only this cycle's own layers lend their curves, so another cycle on this face may crowd the same fragment differently. A molecule that may lie on top of the layer takes almost no room, so one that evaporates slowly can pile up past a layer. A metal complex's saddle is raised as its reactants are, and any other by the mean of its two sides. There are no hydrogen bonds between unlike species, so NH3 and H2O are hindered too much. In 5678 of our rev-vdW-DF2 calculations of a fragment or a saddle in a layer of another, made after this rule was chosen, the mean rise was 0.52 eV, and 0.80 eV by this rule, whose mean error was 0.50 eV (77% of the rises' mean size). 40% of those layers were of O, CO, Cl or F, and 75% on pure metals. A full layer can jam, since a step's products need their whole size in it, which can give a false lack of growth. Growth can be very sensitive to those sizes: making one residue 7% smaller cut one cycle's a hundredfold, and giving fragments that differ only in H their own sizes, in place of one, moved some onsets by over 200 K, in several functionals alike. The model also assumes that H crowds only H, that bare metal atoms crowd only each other, that a co-reactant's own O, N, halogen, Si, B, Al or Zn species crowd only each other (but for O beside a halide or oxide precursor), and that all the rest crowd each other. In DFT's layers those groups do crowd each other. The assumption stands in for a real layer's defects and for reactions on top of it, so the groups' amounts can add up to more than a real face holds. One further run has a single group. Where a layer was calculated in two cells, and its lone fragment binds more strongly in the wider one than in the narrower, that gain is left out, as is any smaller repulsion. Here an adsorbed metal atom with two or more O and nothing else is crowded as those O are, since by its footprint it would take the place of a layer of O. DFT's few cells of such oxides among O crowd them less than that, so their escape may be underestimated."}, "checks_against_measurements": ["This model missed our pass mark against published processes (70% of each outcome right, and temperatures within 50 K, better than guessing their median and 75% in order). So did an earlier version, whose cases guided its changes. It ran at its own doses, on flat faces, and is fitted to no case, but wasn't built blind to any. Growth counted, self-limited or not, at any temperature that the paper tried, unless one foreign solid stayed favoured. The figures are rev-vdW-DF2's. Its new cases are too few for a pass. Of 6 processes that grew the metal, it grew it in 3, but all of those are just old cases with one more dose. In 6 that grew an oxide or a nitride, it grew no metal, but nothing else either. For 7 precursors, its temperatures of decomposition were a mean 219 K from the published ones (42% of the absolute temperature; +162 K with its sign), or 120 K (23%; +40 K) if their carbon can become graphite, against 85 K for guessing their median. Many of the published ones are only upper bounds, and one is disputed. On the old cases, which are no test of the changes, it grew the metal in 19 of the 24 that did (RPBE in 4, and rev-vdW-DF2 in 2 if every adsorbate crowds every other), and wrongly in 3 of the 11 that didn't. It was off by 78 K (16%; +58 K) in 18 lowest reported temperatures of growth, against 47 K for guessing, and by 267 K (50%; +255 K) in 8 of decomposition, or 126 K (24%; +37 K) with graphite, against 86 K. Temperatures outside 50 to 650 °C count as those ends, and without graphite 9 of the 15 precursors didn't decompose below 650 °C. Most of the processes that grew the metal burn the ligands of Ru, Rh or Ir, and none confirms the model's growth from a chloride, or of a silicide or an aluminide.", "The model also missed our pass mark on published processes for Co, Cu, Ni, Pt, W and four nitrides, with no silicide or aluminide among them. They were listed beforehand, but the model was then changed after runs on closely related cycles, and a few weren't calculated. In rev-vdW-DF2 it grew the metal in 13 of 15 that did (7 if every adsorbate crowds every other, and 4 in RPBE), though two of those were only a Cu precursor's own decomposition. The count stayed at 13 until more of nitrogen's steps were added, which made it 14, but that came after these results had been seen, so the gain is no test. It grew the metal in just 2 of 12 more that had been set aside as poorer tests. It grew a conducting nitride in 2 of 10 that did, and only from 450 °C. Of 28 that gave an oxide, another nitride or nothing, it wrongly grew the conductor in 11 (4 with that crowding), and nothing in 14. With O₂ or O₃ as the only co-reactant, all 12 processes of Co, Cu, Ni and W really gave oxides, but it gave the metal in 7. It was off by a mean 122 K (23% of the absolute temperature; +89 K with its sign) in 11 lowest reported temperatures of growth, most of all on the nitrides, against 79 K for guessing their median. In 11 temperatures of decomposition, many only bounds and none on Cu or Ni, it was off by 264 K (51%; +264 K), or 135 K (26%; +84 K) with graphite, against 66 K. Those figures count as 650 °C the 2 that didn't grow below that, and the 7 that didn't decompose (1 with graphite).", "Against the tabulated enthalpies of 26 whole reactions of 12 precursors (halides, carbonyls and RuO₄), for each molecule of precursor, the mean absolute error was 1.57 eV (47% of the mean size) in rev-vdW-DF2, 1.59 (47%) in r²SCAN+rVV10, 1.94 (57%) in optB88-vdW and 1.76 (52%) in RPBE. Every one was too far uphill in every method, so the methods' spread doesn't show this error. VASP repeated three of them in all but RPBE, and was a further 0.05 to 0.36 eV uphill (2% to 13% of the error). In rev-vdW-DF2, 93 differences between them of over 0.3 eV (5.1 on average) were 15% off, and 95% had the right sign. So rev-vdW-DF2 missed our pass mark (0.5 eV and 15%). For 3 that burn two precursors' ligands, the mean absolute error was 5.53 eV (8.9% of the mean size) in rev-vdW-DF2, 4.46 (7.1%) in r²SCAN+rVV10, 5.67 (9.1%) in optB88-vdW and 4.88 (7.8%) in RPBE. So rev-vdW-DF2 missed our pass mark (the same).", "Against 15 barriers of small molecules on Ru, Rh, Ir and NiAl, derived from measurements (three are those of functionals that match molecular beams, one of them RPBE), the mean absolute error was 0.41 eV (46% of the mean size) in rev-vdW-DF2, 0.50 (55%) in r²SCAN+rVV10, 0.35 (39%) in optB88-vdW and 0.16 (18%) in RPBE. On average rev-vdW-DF2 put the 7 from the gas 0.56 eV (77%) too low, the 5 splittings on the surface 0.29 eV (31%) too low and the 3 recombinations 0.28 eV (22%) too high. In rev-vdW-DF2, 29 differences between them of over 0.2 eV (0.87 on average) were 58% off, and 86% had the right sign. So rev-vdW-DF2 missed our pass mark (0.2 eV and 25%, with differences under 50% off and 85% right in sign). RPBE met it. Trends between faces are barely tested. No measured case had a halogen, a precursor or a large ligand, or was on Mo or a silicide.", "Against 9 binding energies of H, O and small molecules on Ru, Rh and Ir, derived from measurements, the mean absolute error was 0.33 eV (29% of the mean size) in rev-vdW-DF2, 0.49 (43%) in r²SCAN+rVV10, 0.33 (29%) in optB88-vdW and 0.29 (25%) in RPBE. In rev-vdW-DF2, all of them were too strong. RPBE's error is mostly that of NH₃ and two alkanes, which it binds too weakly or not at all. In rev-vdW-DF2, 7 differences between them of over 0.2 eV (0.61 on average) were 25% off, and 100% had the right sign. So rev-vdW-DF2 missed our pass mark (0.2 eV and 25%, with differences under 50% off and 85% right in sign). Trends between faces are barely tested. No measured case had a halogen, a precursor or a large ligand, or was on Mo or a compound."], "this_network": {"fragments": 73, "steps": {"with a saddle": 128, "with no saddle on their lowest proposed path": 3, "with an estimated top": 3}, "layers": 11}, "how_steps_are_given": "Each functional's list is the reaction energy and the barrier (electronic, in eV), and log10 of the rate constant per second at 200, 300 and 400 °C. All are for the bare face, and count from reactants that lie apart, so crowding changes them. A rate is the constant times each reactant's coverage, and a landing's is for one site at its dose's pressure. The bonds and the prefactor are rev-vdW-DF2's, and the prefactor goes with the electronic barrier at 300 °C. The lists of fastest steps rank only scissions, chosen transfers and desorption, and not additions or most other reverse steps, which may be faster.", "cycle": {"simulation": "rev-vdW-DF2's at 250 °C", "outcome": "self-limited growth", "its last cycle's balance for each Ru atom, to two figures, without traces but with side reactions, which an endless supply of gas can make huge": "Ru(tmm)(CO)3(g) + 5.1 O2(g) → Ru(s) + 5.6 CO2(g) + 1.4 CO(g) + 2.4 H2(g) + 0.56 H2O(g)", "route": "One closed route along that cycle's net flows, for one unit of Ru. Others run beside it, so its net reaction needn't be the balance.", "net": {"reaction": "Ru(tmm)(CO)3(g) + 13/3 O2(g) → Ru(s) + 4 CO2(g) + 3 CO(g) + 7/3 H2(g) + 2/3 H2O(g)", "electronic energy, and free energy at 200, 300 and 400 °C with each gas at 1 bar, in eV": {"rev-vdW-DF2": [-15.1, -18.41, -19.01, -19.6], "r²SCAN+rVV10": [-14.56, -17.87, -18.46, -19.06], "optB88-vdW": [-15.23, -18.53, -19.13, -19.73], "RPBE": [-15.03, -18.34, -18.93, -19.53]}, "agreement": "The functionals agree on the sign at 300 °C, where they differ by up to 0.67 eV, or 4% of its mean size.", "by_other_methods": {"about": "Enthalpy at 298 K, partly from measurement. The gases and the solid's free atoms are in each method, in Gaussians, with rev-vdW-DF2's vibrations. The atoms condense by their elements' measured enthalpies of sublimation (CRC Handbook, 2000), and a compound forms from its elements in rev-vdW-DF2. It has no spin–orbit coupling, whose lowering of a heavy atom would put deposition further downhill. No rate or simulation uses it. Against the tabulated enthalpies of 12 reductions of gaseous halides and oxides by H₂, the mean absolute error was 0.46 eV (20% of the mean size) in ωB97M-V, 0.55 (23%) in ωB97M(2) and 0.35 (15%) in CCSD(T). So ωB97M-V missed our pass mark (0.5 eV and 15%). On the 26 reactions by which the slabs' methods were checked, the mean absolute error was 0.72 eV (21% of the mean size) in ωB97M-V, 0.85 (25%) in ωB97M(2) and 0.32 (9.4%) in CCSD(T). On the 3 that burn ligands, the mean absolute error was 1.68 eV (2.7% of the mean size) in ωB97M-V, 1.68 (2.7%) in ωB97M(2) and 0.32 (2.1%) in CCSD(T) (on the 1 that gave a value). No scored case had Rh or Ir.", "enthalpy_at_25_°C_eV": {"CCSD(T)": -17.23, "ωB97M-V": -17.41, "ωB97M(2)": -16.64}}}, "doses": [{"dose": "Ru(tmm)(CO)3", "sum": "Ru(tmm)(CO)3(g) → Ru(s) + 4/3 CHCC* + 3 CO(g) + 7/3 H2(g)", "steps": [{"step": "Ru(tmm)(CO)3(g) → Ru(tmm)(CO)3*", "rev-vdW-DF2": [-4.3, 0.0, 3.7, 3.7, 3.6], "r²SCAN+rVV10": [-4.97, 0.0, 3.7, 3.7, 3.6], "optB88-vdW": [-4.0, 0.0, 3.7, 3.7, 3.6], "RPBE": [-1.7, 0.0, 3.7, 3.7, 3.6]}, {"step": "Ru(tmm)(CO)3* → Ru(tmm)(CO)2* + CO*", "rev-vdW-DF2": [-0.86, 0.17, 10.9, 11.2, 11.5], "r²SCAN+rVV10": [-0.85, 0.2, 10.6, 11.0, 11.3], "optB88-vdW": [-0.88, 0.14, 11.3, 11.6, 11.7], "RPBE": [-0.72, 0.08, 11.9, 12.1, 12.2], "bonds_at_the_saddle": "Ru–C 2.16 Å", "log10_prefactor": 12.8}, {"step": "Ru(tmm)(CO)2* → Ru(tmm)(CO)* + CO*", "rev-vdW-DF2": [-0.38, 0.36, 10.0, 10.7, 11.2], "r²SCAN+rVV10": [-0.39, 0.45, 9.0, 9.9, 10.5], "optB88-vdW": [-0.32, 0.26, 11.0, 11.5, 11.9], "RPBE": [-0.53, 0.05, 13.0, 13.1, 13.1], "bonds_at_the_saddle": "Ru–C 2.41 Å", "log10_prefactor": 13.9}, {"step": "Ru(tmm)(CO)* → Ru(tmm)* + CO*", "rev-vdW-DF2": [-0.11, 0.2, 10.7, 11.1, 11.3], "r²SCAN+rVV10": [-0.15, 0.22, 10.5, 10.9, 11.2], "optB88-vdW": [-0.09, 0.11, 11.6, 11.8, 12.0], "RPBE": [-0.12, 0.09, 11.8, 12.0, 12.2], "bonds_at_the_saddle": "Ru–C 2.28 Å", "log10_prefactor": 12.8}, {"step": "CO* → CO(g)", "times": "3", "rev-vdW-DF2": [2.19, 2.19, -6.9, -2.9, -0.2], "r²SCAN+rVV10": [2.37, 2.37, -8.8, -4.5, -1.5], "optB88-vdW": [2.07, 2.07, -5.6, -1.8, 0.7], "RPBE": [1.63, 1.63, -0.9, 2.0, 4.0], "log10_prefactor": 16.3}, {"step": "RuO(tmm)* → RuO* + tmm*", "note": "Its top is the highest of several saddles.", "rev-vdW-DF2": [0.08, 0.65, 6.3, 7.5, 8.3], "r²SCAN+rVV10": [0.1, 0.7, 5.7, 7.0, 8.0], "optB88-vdW": [0.09, 0.63, 6.5, 7.7, 8.5], "RPBE": [0.15, 0.64, 6.3, 7.5, 8.4], "bonds_at_the_saddle": "Ru–C 2.33 Å", "log10_prefactor": 13.2}, {"step": "tmm* → CH2C(CH)CH2* + H*", "rev-vdW-DF2": [-0.13, 0.47, 9.1, 9.9, 10.4], "r²SCAN+rVV10": [-0.21, 0.49, 9.0, 9.7, 10.3], "optB88-vdW": [-0.04, 0.53, 8.5, 9.4, 9.9], "RPBE": [-0.05, 0.48, 9.1, 9.8, 10.3], "bonds_at_the_saddle": "C–H 1.65 Å", "log10_prefactor": 14.0}, {"step": "CH2C(CH)CH2* → CH2C(C)CH2* + H*", "rev-vdW-DF2": [-0.55, 0.26, 11.3, 11.6, 11.8], "r²SCAN+rVV10": [-0.65, 0.23, 11.6, 11.9, 12.1], "optB88-vdW": [-0.46, 0.33, 10.5, 11.0, 11.3], "RPBE": [-0.59, 0.22, 11.6, 11.9, 12.1], "bonds_at_the_saddle": "C–H 1.45 Å", "log10_prefactor": 13.9}, {"step": "CH2C(C)CH2* → CH2C(C)CH* + H*", "rev-vdW-DF2": [-0.15, 0.55, 8.4, 9.2, 9.7], "r²SCAN+rVV10": [-0.22, 0.55, 8.4, 9.2, 9.8], "optB88-vdW": [-0.02, 0.66, 7.2, 8.2, 8.9], "RPBE": [0.01, 0.71, 6.7, 7.8, 8.6], "bonds_at_the_saddle": "C–H 1.63 Å", "log10_prefactor": 14.0}, {"step": "CH2C(C)CH* → CH2CC* + CH*", "rev-vdW-DF2": [-0.83, 0.66, 6.6, 7.8, 8.6], "r²SCAN+rVV10": [-0.95, 0.67, 6.5, 7.7, 8.6], "optB88-vdW": [-0.82, 0.68, 6.4, 7.6, 8.4], "RPBE": [-0.86, 0.67, 6.5, 7.7, 8.5], "bonds_at_the_saddle": "C–C 1.98 Å", "log10_prefactor": 13.6}, {"step": "CH2CC* → CHCC* + H*", "rev-vdW-DF2": [-0.24, 0.49, 9.4, 10.1, 10.6], "r²SCAN+rVV10": [-0.31, 0.49, 9.4, 10.1, 10.6], "optB88-vdW": [-0.12, 0.59, 8.3, 9.2, 9.8], "RPBE": [-0.1, 0.61, 8.2, 9.1, 9.7], "bonds_at_the_saddle": "C–H 1.56 Å", "log10_prefactor": 14.4}, {"step": "RuO* → Ru(s) + O*, as at a kink, with no saddle by assumption", "reaction_energy_eV": {"rev-vdW-DF2": -1.1, "r²SCAN+rVV10": -1.09, "optB88-vdW": -1.05, "RPBE": -0.99}}, {"step": "Ru(tmm)* + O* → RuO(tmm)*", "rev-vdW-DF2": [0.12, 0.66, 6.0, 7.1, 8.0], "r²SCAN+rVV10": [0.14, 0.71, 5.4, 6.7, 7.6], "optB88-vdW": [0.12, 0.69, 5.7, 6.9, 7.8], "RPBE": [0.19, 0.72, 5.3, 6.6, 7.5], "bonds_at_the_saddle": "Ru–O 2.28 Å", "log10_prefactor": 13.0}, {"step": "CH* → C* + H*", "times": "2/3", "rev-vdW-DF2": [-0.12, 0.9, 5.1, 6.6, 7.6], "r²SCAN+rVV10": [-0.23, 0.88, 5.3, 6.8, 7.8], "optB88-vdW": [-0.03, 1.01, 4.0, 5.7, 6.8], "RPBE": [-0.03, 0.97, 4.4, 6.0, 7.1], "bonds_at_the_saddle": "C–H 1.47 Å", "log10_prefactor": 14.5}, {"step": "CH* + C* → CHC*", "times": "1/3", "rev-vdW-DF2": [1.05, 1.58, -3.8, -0.8, 1.3], "r²SCAN+rVV10": [1.2, 1.72, -5.2, -2.0, 0.2], "optB88-vdW": [0.97, 1.55, -3.5, -0.6, 1.4], "RPBE": [0.96, 1.52, -3.1, -0.3, 1.7], "bonds_at_the_saddle": "C–C 1.92 Å", "log10_prefactor": 13.1}, {"step": "CHC* + C* → CHCC*", "times": "1/3", "rev-vdW-DF2": [0.85, 1.76, -5.8, -2.5, -0.2], "r²SCAN+rVV10": [0.99, 1.86, -6.8, -3.3, -0.9], "optB88-vdW": [0.73, 1.76, -5.8, -2.5, -0.2], "RPBE": [0.79, 1.75, -5.6, -2.3, -0.1], "bonds_at_the_saddle": "C–C 1.82 Å", "log10_prefactor": 13.0}, {"step": "2 H* → H2*, with no saddle by assumption", "times": "7/3", "note": "Many starts of H2* fell apart as they relaxed on the learned potential PET-MAD, so the simulation lets it split and rejoin with no saddle, beside any path that has one. DFT didn't test that.", "reaction_energy_eV": {"rev-vdW-DF2": 0.81, "r²SCAN+rVV10": 0.92, "optB88-vdW": 0.74, "RPBE": 0.74}}, {"step": "H2* → H2(g)", "times": "7/3", "rev-vdW-DF2": [0.53, 0.53, 9.0, 9.9, 10.5], "r²SCAN+rVV10": [0.68, 0.68, 7.4, 8.6, 9.4], "optB88-vdW": [0.47, 0.47, 9.6, 10.4, 10.9], "RPBE": [0.32, 0.32, 11.3, 11.8, 12.1], "log10_prefactor": 14.6}]}, {"dose": "O2", "sum": "4/3 CHCC* + 13/3 O2(g) → 4 CO2(g) + 2/3 H2O(g)", "steps": [{"step": "CHCC* → CHC* + C*", "times": "4/3", "rev-vdW-DF2": [-0.85, 0.91, 3.7, 5.3, 6.5], "r²SCAN+rVV10": [-0.99, 0.87, 4.2, 5.7, 6.8], "optB88-vdW": [-0.73, 1.04, 2.4, 4.3, 5.6], "RPBE": [-0.79, 0.96, 3.2, 4.9, 6.1], "bonds_at_the_saddle": "C–C 1.82 Å", "log10_prefactor": 13.4}, {"step": "O2(g) → O2*", "times": "13/3", "rev-vdW-DF2": [-2.42, 0.0, 5.2, 5.1, 5.1], "r²SCAN+rVV10": [-2.37, 0.0, 5.2, 5.1, 5.1], "optB88-vdW": [-2.47, 0.0, 5.2, 5.1, 5.1], "RPBE": [-1.76, 0.0, 5.2, 5.1, 5.1]}, {"step": "O2* → 2 O*, with no saddle by assumption", "times": "13/3", "note": "Many starts of O2* fell apart as they relaxed on the learned potential PET-MAD, so the simulation lets it split and rejoin with no saddle, beside any path that has one. DFT didn't test that.", "reaction_energy_eV": {"rev-vdW-DF2": -3.86, "r²SCAN+rVV10": -4.11, "optB88-vdW": -3.81, "RPBE": -3.61}}, {"step": "CHC* + O* → CHCO*", "times": "4/3", "rev-vdW-DF2": [0.94, 1.72, -5.5, -2.3, -0.1], "r²SCAN+rVV10": [0.98, 1.86, -7.0, -3.6, -1.1], "optB88-vdW": [0.91, 1.64, -4.6, -1.6, 0.6], "RPBE": [0.93, 1.72, -5.6, -2.4, -0.1], "bonds_at_the_saddle": "C–O 1.89 Å", "log10_prefactor": 12.8}, {"step": "CHCO* → CO* + CH*", "times": "4/3", "rev-vdW-DF2": [-1.21, 0.44, 8.9, 9.8, 10.3], "r²SCAN+rVV10": [-1.23, 0.53, 8.0, 9.0, 9.6], "optB88-vdW": [-1.2, 0.41, 9.2, 10.0, 10.5], "RPBE": [-1.37, 0.18, 11.7, 12.1, 12.3], "bonds_at_the_saddle": "C–C 1.73 Å", "log10_prefactor": 13.6}, {"step": "CH* + O* → HCO*", "times": "4/3", "rev-vdW-DF2": [1.33, 1.9, -7.3, -3.7, -1.2], "r²SCAN+rVV10": [1.44, 2.04, -8.8, -5.0, -2.3], "optB88-vdW": [1.26, 1.81, -6.4, -3.0, -0.6], "RPBE": [1.3, 1.89, -7.3, -3.7, -1.2], "bonds_at_the_saddle": "C–O 1.90 Å", "log10_prefactor": 12.9}, {"step": "HCO* → CO* + H*", "times": "4/3", "rev-vdW-DF2": [-0.67, 0.53, 9.0, 9.8, 10.4], "r²SCAN+rVV10": [-0.71, 0.48, 9.5, 10.3, 10.8], "optB88-vdW": [-0.6, 0.59, 8.3, 9.2, 9.9], "RPBE": [-0.81, 0.52, 9.1, 9.9, 10.5], "bonds_at_the_saddle": "C–H 1.49 Å", "log10_prefactor": 14.5}, {"step": "C* + O* → CO*", "times": "4/3", "rev-vdW-DF2": [0.78, 2.29, -10.9, -6.7, -3.7], "r²SCAN+rVV10": [0.95, 2.45, -12.6, -8.1, -4.9], "optB88-vdW": [0.69, 2.28, -10.8, -6.6, -3.6], "RPBE": [0.52, 2.25, -10.5, -6.4, -3.4], "bonds_at_the_saddle": "C–O 1.76 Å", "log10_prefactor": 13.4}, {"step": "CO* + O* → CO2*", "times": "4", "rev-vdW-DF2": [1.28, 1.52, -3.3, -0.5, 1.5], "r²SCAN+rVV10": [1.24, 1.58, -4.0, -1.0, 1.0], "optB88-vdW": [1.27, 1.46, -2.7, 0.1, 2.0], "RPBE": [1.4, 1.51, -3.2, -0.4, 1.6], "bonds_at_the_saddle": "C–O 1.68 Å", "log10_prefactor": 12.9}, {"step": "CO2* → CO2(g)", "times": "4", "rev-vdW-DF2": [0.86, 0.86, 7.4, 9.0, 10.1], "r²SCAN+rVV10": [1.14, 1.14, 4.4, 6.5, 8.0], "optB88-vdW": [0.79, 0.79, 8.1, 9.6, 10.6], "RPBE": [-0.15, 0.0, 13.0, 13.1, 13.1], "log10_prefactor": 16.5}, {"step": "H* + O* → OH*", "times": "4/3", "rev-vdW-DF2": [0.59, 1.33, -0.3, 2.1, 3.8], "r²SCAN+rVV10": [0.61, 1.43, -1.4, 1.2, 3.0], "optB88-vdW": [0.55, 1.32, -0.2, 2.1, 3.8], "RPBE": [0.6, 1.34, -0.4, 2.0, 3.7], "bonds_at_the_saddle": "O–H 1.35 Å", "log10_prefactor": 13.8}, {"step": "2 OH* → H2O* + O*", "times": "2/3", "rev-vdW-DF2": [0.23, 0.61, 6.4, 7.5, 8.3], "r²SCAN+rVV10": [0.36, 0.72, 5.2, 6.5, 7.4], "optB88-vdW": [0.21, 0.56, 6.9, 7.9, 8.6], "RPBE": [-0.07, 0.46, 8.0, 8.8, 9.4], "bonds_at_the_saddle": "O–H 1.05 Å, H–O 1.48 Å", "log10_prefactor": 12.8}, {"step": "H2O* → H2O(g)", "times": "2/3", "rev-vdW-DF2": [0.65, 0.65, 8.6, 9.6, 10.3], "r²SCAN+rVV10": [0.78, 0.78, 7.3, 8.5, 9.4], "optB88-vdW": [0.66, 0.66, 8.5, 9.6, 10.2], "RPBE": [0.26, 0.26, 12.8, 13.1, 13.1], "log10_prefactor": 15.4}]}]}, "competing_reactions": {"fastest_steps_of_each_reactant_and_ligand": {"Ru(tmm)(CO)3*": [{"step": "Ru(tmm)(CO)3* → Ru(tmm)(CO)2* + CO*", "values": "as above"}, {"step": "Ru(tmm)(CO)3* → Ru(CH2C(CH)CH2)(CO)3* + H*", "rev-vdW-DF2": [-0.74, 0.55, 8.8, 9.6, 10.1], "r²SCAN+rVV10": [-0.79, 0.57, 8.6, 9.4, 10.0], "optB88-vdW": [-0.74, 0.63, 8.0, 8.9, 9.6], "RPBE": [-0.68, 0.63, 7.9, 8.9, 9.5], "bonds_at_the_saddle": "C–H 1.67 Å", "log10_prefactor": 14.4}, {"step": "Ru(tmm)(CO)3* → Ru(CO)3* + tmm*", "note": "Its top is the highest of several saddles. In DFT further bonds parted beyond its top.", "rev-vdW-DF2": [-0.61, 0.77, 6.7, 7.9, 8.8], "r²SCAN+rVV10": [-0.61, 0.77, 6.8, 8.0, 8.8], "optB88-vdW": [-0.61, 0.9, 5.4, 6.8, 7.8], "RPBE": [-0.48, 0.98, 4.5, 6.1, 7.2], "bonds_at_the_saddle": "Ru–C 3.27 Å", "log10_prefactor": 14.7}, {"step": "Ru(tmm)(CO)3* → Ru(tmm)(CO)3(g)", "rev-vdW-DF2": [4.3, 4.3, -27.2, -19.1, -13.4], "r²SCAN+rVV10": [4.97, 4.97, -34.3, -24.9, -18.4], "optB88-vdW": [4.0, 4.0, -24.0, -16.4, -11.2], "RPBE": [1.7, 1.7, 0.6, 3.8, 6.0], "log10_prefactor": 18.8}], "O2*": [{"step": "O2* → 2 O*", "note": "Its lowest proposed path had no saddle. Any further barrier is the height of a pose on that path over the lowest one.", "rev-vdW-DF2": [-3.86, 0.0, 13.0, 13.1, 13.1], "r²SCAN+rVV10": [-4.11, 0.0, 13.0, 13.1, 13.1], "optB88-vdW": [-3.81, 0.0, 13.0, 13.1, 13.1], "RPBE": [-3.61, 0.0, 13.0, 13.1, 13.1], "log10_prefactor": 13.1}, {"step": "O2* → O2(g)", "rev-vdW-DF2": [2.42, 2.42, -9.1, -4.7, -1.7], "r²SCAN+rVV10": [2.37, 2.37, -8.6, -4.3, -1.3], "optB88-vdW": [2.47, 2.47, -9.6, -5.1, -2.0], "RPBE": [1.76, 1.76, -2.1, 1.1, 3.3], "log10_prefactor": 16.6}], "tmm*": [{"step": "tmm* → CH2C(CH)CH2* + H*", "values": "as above"}, {"step": "tmm* + O* → CH2C(CH)CH2* + OH*", "rev-vdW-DF2": [0.46, 1.45, -1.1, 1.4, 3.2], "r²SCAN+rVV10": [0.4, 1.5, -1.7, 0.9, 2.7], "optB88-vdW": [0.51, 1.5, -1.7, 0.9, 2.7], "RPBE": [0.55, 1.46, -1.2, 1.3, 3.1], "bonds_at_the_saddle": "C–H 1.49 Å, H–O 1.28 Å", "log10_prefactor": 14.1}], "CO*": [{"step": "CO* → C* + O*", "rev-vdW-DF2": [-0.78, 1.51, -3.3, -0.5, 1.4], "r²SCAN+rVV10": [-0.95, 1.5, -3.2, -0.5, 1.4], "optB88-vdW": [-0.69, 1.59, -4.1, -1.3, 0.8], "RPBE": [-0.52, 1.73, -5.6, -2.5, -0.3], "bonds_at_the_saddle": "C–O 1.76 Å", "log10_prefactor": 12.7}, {"step": "CO* → CO(g)", "values": "as above"}]}, "the_precursor_alone": {"about": "One dose and purge of the precursor on the clean face at 400 °C, in rev-vdW-DF2's simulation.", "gases_given_off_less_taken_up_per_nm2": {"CO(g)": 12, "H2(g)": 9.3, "Ru(tmm)(CO)3(g)": -4.0}, "left_on_each_nm2": {"CHCC*": 5.1, "C2*": 0.3}, "one_of_its_routes": "Ru(tmm)(CO)3(g) → Ru(s) + 4/3 CHCC* + 3 CO(g) + 7/3 H2(g)", "steps": [{"step": "Ru(tmm)(CO)3(g) → Ru(tmm)(CO)3*", "values": "as above"}, {"step": "Ru(tmm)(CO)3* → Ru(tmm)(CO)2* + CO*", "values": "as above"}, {"step": "Ru(tmm)(CO)2* → Ru(tmm)(CO)* + CO*", "values": "as above"}, {"step": "Ru(tmm)(CO)* → Ru(tmm)* + CO*", "values": "as above"}, {"step": "Ru(tmm)* → Ru* + tmm*", "rev-vdW-DF2": [-0.08, 0.28, 9.9, 10.4, 10.8], "r²SCAN+rVV10": [0.0, 0.36, 9.0, 9.6, 10.1], "optB88-vdW": [-0.09, 0.25, 10.2, 10.6, 11.0], "RPBE": [0.04, 0.37, 8.9, 9.6, 10.1], "bonds_at_the_saddle": "Ru–C 2.90 Å", "log10_prefactor": 12.8}, {"step": "tmm* → CH2C(CH)CH2* + H*", "values": "as above"}, {"step": "CH2C(CH)CH2* → CH2C(C)CH2* + H*", "values": "as above"}, {"step": "CH2C(C)CH2* → CH2C(C)CH* + H*", "values": "as above"}, {"step": "CH2C(C)CH* → CH2CC* + CH*", "values": "as above"}, {"step": "CH2CC* → CHCC* + H*", "values": "as above"}, {"step": "CO* → CO(g)", "times": "3", "values": "as above"}, {"step": "CH* → C* + H*", "times": "2/3", "values": "as above"}, {"step": "CH* + C* → CHC*", "times": "1/3", "values": "as above"}, {"step": "CHC* + C* → CHCC*", "times": "1/3", "values": "as above"}, {"step": "2 H* → H2*, with no saddle by assumption", "times": "7/3", "values": "as above"}, {"step": "H2* → H2(g)", "times": "7/3", "values": "as above"}, {"step": "Ru* → Ru(s)", "reaction_energy_eV": {"rev-vdW-DF2": -0.82, "r²SCAN+rVV10": -0.86, "optB88-vdW": -0.75, "RPBE": -0.7}}]}, "by_thermodynamics": {"about": "Each reactant's most favourable overall reaction by itself or with the film, whatever its rate, among the calculated solids and this network's gases, by rev-vdW-DF2's free energy at 300 °C.", "Ru(tmm)(CO)3": {"reaction": "Ru(tmm)(CO)3(g) → Ru(s) + 4 C(s) + 3/2 CO2(g) + 3/2 CH4(g)", "electronic energy, and free energy at 200, 300 and 400 °C with each gas at 1 bar, in eV": {"rev-vdW-DF2": [-3.36, -4.34, -4.53, -4.72], "r²SCAN+rVV10": [-3.42, -4.4, -4.59, -4.78], "optB88-vdW": [-3.28, -4.26, -4.45, -4.64], "RPBE": [-2.65, -3.63, -3.83, -4.01]}, "agreement": "The functionals agree on the sign at 300 °C, where they differ by up to 0.76 eV, or 17% of its mean size."}, "O2": {"reaction": "Ru(s) + O2(g) → RuO2(s)", "electronic energy, and free energy at 200, 300 and 400 °C with each gas at 1 bar, in eV": {"rev-vdW-DF2": [-3.52, -2.56, -2.37, -2.18], "r²SCAN+rVV10": [-3.73, -2.77, -2.58, -2.4], "optB88-vdW": [-3.79, -2.83, -2.64, -2.45], "RPBE": [-2.5, -1.54, -1.35, -1.16]}, "agreement": "The functionals agree on the sign at 300 °C, where they differ by up to 1.29 eV, or 58% of its mean size."}}, "decomposition_in_the_gas": {"method": "Single points in Gaussian bases in our DFT code, on PBE0-D3(BJ) structures, for the single steps that a search with the learned potential OrbMol-v2 found likeliest. Saddles have transition-state theory's rates, and bonds that break without one a ceiling, from rejoining at every collision. The rates are for 10 Pa of the vapour in 100 Pa of N2, and are forward ones alone, so less is lost where the products rejoin. Surfaces, chains and routes of several steps aren't counted, and can be far faster. Against 5 measured rates of silanes' and aluminium alkyls' eliminations at high pressure, the rates were off by a mean factor of 18.1 in ωB97M-V, 19.8 in PBE0-D3(BJ) and 86.0 in r²SCAN-D4. As free-energy barriers, in ωB97M-V, 8 differences between them of over 0.2 eV (0.68 on average) were 29% off, and 100% had the right sign. So ωB97M-V missed our pass mark (tenfold, with differences under 50% off and 85% right in sign). No transition metal's rate was checked, nor the slowing at low pressure. These rates aren't in the simulation.", "Ru(tmm)(CO)3": {"fastest_at_400_°C": "Ru(tmm)(CO)3 → Ru(tmm)(CO)2 + CO", "log10 of a ceiling on the calculated channels' forward rate per second at 200, 300 and 400 °C": {"ωB97M-V": [-0.9, 2.5, 4.6], "PBE0-D3(BJ)": [-3.2, 0.6, 3.2], "r²SCAN-D4": [-3.7, 0.2, 2.9], "ωB97M(2)": [-2.6, 1.1, 3.6], "CCSD(T)": [-1.5, 2.0, 4.3]}}, "O2": {"fastest_at_400_°C": "O2 → 2 O", "log10 of a ceiling on the calculated channels' forward rate per second at 200, 300 and 400 °C": {"ωB97M-V": [-48.3, -38.7, -32.0], "PBE0-D3(BJ)": [-49.1, -39.4, -32.5], "r²SCAN-D4": [-51.4, -41.2, -34.1], "ωB97M(2)": [-47.9, -38.4, -31.7], "CCSD(T)": [-45.8, -36.6, -30.2]}}}}, "simulated_growth": {"about": "Simulated every 25 °C. Growth is the metal's atoms a nm² in the last cycle, and counts from 0.15. It's unlimited, as in chemical vapour deposition, if it's over 30 or if a dose of the precursor by itself still deposits over a quarter as much after 200 to 1,900 s of it, on the shared steps, which lack any traps or routes that this cycle's add. That deposit may then still be changing, by tenfold or more. What one reactant deposits otherwise is named at about that share, and etching is a net loss of the metal. Such rates assume an endless supply of gas. Self-limited growth needn't be saturated, since the cycle may clear the residues that stop a reactant by itself. A window is where growth is self-limited, the metal's share of the deposit is within 9 at.% of the film's, the precursor doesn't go on depositing with its residues, and no foreign solid is named. One is named only if it's favoured at the end of every dose (in unlimited growth, of the precursor's), among the elements and the incomplete set of compounds, nearly all binary, that were calculated. The face also has to hold over one atom a nm² of each of its foreign elements, even if only in whole ligands, so a solid may be favoured within a window too. Of several, the one that gains most for each of its atoms is named, though another may be more stable. All four functionals put every checked deposition from a halide, a carbonyl or RuO4 too far uphill, by about half of its enthalpy's mean size, so a lack of growth, or etching, may be false even where they agree.", "doubt": "The precursor's carbon has no sink in the model's main runs, so any that stays shuts the face, and limits the growth by assumption. A lack of deposition by the precursor alone, or a window's upper end, is therefore no sign that it's stable. In the other limit, if its carbon can also become graphite with no barrier, which may be too easy, the precursor alone first goes on depositing at 275 °C in rev-vdW-DF2. Only bare C atoms and chains become graphite, so any other fragments can jam the face, and delay that by over 100 K. RuO3 leaves as fast as its vapour pressure in the model allows at 625 to 650 °C in r²SCAN+rVV10. That rate is an upper bound, and the pressure can be several powers of ten off, so any etching, onset or end of growth there is unsure. Near or below the simulated amounts of O*, DFT's layers rebuild the face or react, so their saturation is unsure, and a real face may go on reacting. Whether rev-vdW-DF2 has a window rests on which adsorbates are assumed to crowd each other.", "rev-vdW-DF2": {"outcomes": {"50 to 75 °C": "no growth of Ru, with solid RuO2 favoured", "100 to 625 °C": "self-limited growth", "650 °C": "etching"}, "°C": [100, 150, 200, 250, 300, 350, 400], "Ru in a cycle": [3.1, 3.7, 3.7, 3.9, 4.6, 5.2, 5.8], "Ru from the precursor alone, with no sink for its carbon": [0, 0, 0, 0, 0, 0, 0], "Ru from the precursor alone, if its residues can form solids, and its carbon graphite, with no barrier": [0, 0, 0, 0.019, 5.4, 7.0, 26], "C left in broken ligands by its first dose": [8.2, 15, 16, 16, 16, 16, 16], "at_75_°C_where_the_cycles_give_no_growth": {"left_on_each_nm2": {"O*": 15, "RuO(tmm)*": 2.4}, "most_limiting_step": "The face is still slowly filling with C, of which the doses remove less than they bring."}}, "r²SCAN+rVV10": {"outcomes": {"50 to 125 °C": "no growth of Ru, with solid RuO2 favoured", "150 to 650 °C": "self-limited growth"}, "°C": [100, 150, 200, 250, 300, 350, 400], "Ru in a cycle": [0, 3.4, 3.5, 3.6, 4.3, 4.8, 5.5], "Ru from the precursor alone, with no sink for its carbon": [0.019, 0, 0, 0, 0, 0, 0], "Ru from the precursor alone, if its residues can form solids, and its carbon graphite, with no barrier": [0.024, 0, 0, 0, 5.3, 6.0, 14], "C left in broken ligands by its first dose": [7.5, 12, 16, 16, 16, 16, 16], "at_125_°C_where_the_cycles_give_no_growth": {"left_on_each_nm2": {"O*": 15, "RuO(tmm)*": 2.3}, "most_limiting_step": "The face is still slowly filling with C, of which the doses remove less than they bring."}}, "optB88-vdW": {"outcomes": {"50 to 75 °C": "no growth of Ru, with solid RuO2 favoured", "100 to 625 °C": "self-limited growth", "650 °C": "etching"}, "°C": [100, 150, 200, 250, 300, 350, 400], "Ru in a cycle": [3.3, 3.8, 3.9, 4.0, 4.4, 4.7, 5.8], "Ru from the precursor alone, with no sink for its carbon": [0, 0, 0, 0, 0, 0, 0], "Ru from the precursor alone, if its residues can form solids, and its carbon graphite, with no barrier": [0, 0, 0, 0, 5.3, 5.7, 10], "C left in broken ligands by its first dose": [10, 15, 16, 16, 16, 16, 16], "at_75_°C_where_the_cycles_give_no_growth": {"left_on_each_nm2": {"O*": 15, "CHCC*": 2.9, "RuO(tmm)*": 1.1}, "most_limiting_step": "The face is still slowly filling with C, of which the doses remove less than they bring."}}, "RPBE": {"outcomes": {"50 to 100 °C": "no growth of Ru, with solid RuO2 favoured", "125 to 425 °C": "self-limited growth", "450 to 650 °C": "etching"}, "°C": [100, 150, 200, 250, 300, 350, 400], "Ru in a cycle": [0, 2.7, 2.5, 2.5, 2.2, 1.9, 1.7], "Ru from the precursor alone, with no sink for its carbon": [0, 0, 0, 0, 0, 0, 0], "Ru from the precursor alone, if its residues can form solids, and its carbon graphite, with no barrier": [0, 0, 0.67, 5.4, 16, 1200, 11000], "C left in broken ligands by its first dose": [12, 11, 9.9, 9.7, 9.0, 8.1, 6.6], "at_100_°C_where_the_cycles_give_no_growth": {"left_on_each_nm2": {"O*": 12, "RuO(tmm)*": 2.4}, "most_limiting_step": "The face is still slowly filling with C, of which the doses remove less than they bring."}}, "rev-vdW-DF2, if every adsorbate crowds every other": {"50 to 275 °C": "no growth of Ru, with solid C favoured", "300 to 375 °C": "self-limited growth, with solid C favoured", "400 to 475 °C": "no growth of Ru, with solid RuO2 favoured", "500 °C": "etching, with solid RuO2 favoured", "525 to 650 °C": "etching"}}, "one_simulated_cycle": {"about": "Cycle 3 of rev-vdW-DF2's simulation at 250 °C, on each nm². Only the largest amounts are given.", "doses": [{"dose": "Ru(tmm)(CO)3", "gases_given_off_less_taken_up": {"H2(g)": 9.4, "CO2(g)": 6.1, "CO(g)": 5.5, "Ru(tmm)(CO)3(g)": -3.9, "H2O(g)": 0.014}, "left_after_its_purge": {"O*": 6.5, "CHCC*": 4.3, "CCO*": 1.0, "C*": 0.4}}, {"dose": "O2", "gases_given_off_less_taken_up": {"O2(g)": -20, "CO2(g)": 15, "H2O(g)": 2.1, "H2(g)": 0.013}, "left_after_its_purge": {"O*": 14}}]}, "simulated_window_up_to_400_°C": {"rev-vdW-DF2": "100 to 400 °C", "r²SCAN+rVV10": "150 to 400 °C", "optB88-vdW": "100 to 400 °C", "RPBE": "125 to 400 °C", "agreement": "All have one, and share 150 to 400 °C.", "rev-vdW-DF2, if every adsorbate crowds every other": "none", "what the precursor's own deposition leaves of each window if its carbon can also become graphite with no barrier": {"rev-vdW-DF2": "100 to 250 °C", "r²SCAN+rVV10": "150 to 250 °C", "optB88-vdW": "100 to 275 °C", "RPBE": "125 to 175 °C"}, "caveat": "Within rev-vdW-DF2's window, a long dose of the precursor by itself favours solid C. It might go on decomposing on that solid, which the model can't show, so a real window may end far lower.", "solids_within_a_cycle": "At 250 °C rev-vdW-DF2 favours solid C after Ru(tmm)(CO)3, by 0.78 eV an atom; and RuO2 after O2, by 0.72 eV an atom. The model keeps such atoms on top, for another dose to remove, so a real film may be less pure, or that solid."}}